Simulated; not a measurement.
{"material": "Pnma Cr₃C₂(001) on P6₃/mmc Ti₂AlC(0001)", "family": "joints between two conductors", "design": {"substrate": "Ti2AlC", "film": "Cr3C2", "fit": 1}, "method": "One abrupt interface between two stoichiometric slabs in vacuum, at 0 K, with the film strained to the substrate. Indices are on the axes of each space group's standard setting. Each crystal was relaxed beforehand in r²SCAN+rVV10 in VASP. The learned potential PET-MAD ranked its faces and endings, and with D3 chose the arrangement, and but for magnetic metals and some other magnets set the film's thinning and inner displacements and each slab's far face, which DFT holds as they are. r²SCAN+rVV10 in our DFT code (PAW, 480 eV, dipole correction) relaxed up to 6 Å on each side of the interface, and the same atoms of each slab alone, for up to three pairs of endings. The values are those of the pair with the highest work of separation less the cost of its two cuts, which is the potential's less what the bare slabs gain in DFT.", "check_against_measurements": {"summary": "The works were compared with published values for 30 pairs. The 6 pairs of solid elements, whose values rest on estimated surface energies, were 0.27 J/m² off (root mean square), but the 24 of a metal on a carbide, nitride or boride, mostly measured as liquid drops and then raised by 28% (the median by which the solid metals' calculated surface energies exceed their liquids' measured surface tensions), were 1.3 J/m² too high on average, and their differences hardly beat predicting none (1.15 against 1.26 J/m²). The work functions of 41 faces, nearly all of elements, were 0.31 eV off, and 0.11 eV too low on average. Works between other compounds, and the distance, are unchecked. About a fifth of the library was added after this comparison: most of its magnets, ordered alloys and semimetals, every crystal of over 24 atoms, and those with Pr, Nd or a noble gas.", "properties": {"work of separation": {"bar": "missed, with an error in a change of 1.18 J/m², against a bar of 0.45 and 1.44 for predicting no change", "least_change_taken_as_resolved": "1.45 J/m²"}, "contact potential": {"bar": "missed, with an error in a change of 0.41 eV, against a bar of 0.30 and 0.82 for predicting no change", "least_change_taken_as_resolved": "0.45 eV"}}}, "warnings": ["Cr₃C₂ is taken to have no magnetic order, and so has no spin here, whether or not r²SCAN would give it a moment.", "Nothing tests how far the two crystals would react in time, or whether this interface could be grown. Other faces, endings or oxygen contents can give very different values."], "substrate": {"formula": "Ti2AlC", "space_group": "P6_3/mmc", "lattice_lengths_A": [3.052, 3.052, 13.682], "face": "(0001)", "cells_in_the_ending": 1, "outer_planes_before_relaxing": "Ti, C at 1.1 Å, Ti at 2.3 Å", "on_the_relaxed_bare_face": "each element's outermost atom lies at a depth of 0.0 Å for Ti, 1.1 Å for C and 4.6 Å for Al", "bare_work_function_eV": 4.82}, "film": {"formula": "Cr3C2", "space_group": "Pnma", "lattice_lengths_A": [5.432, 2.79, 11.383], "face": "(001)", "cells_in_the_ending": 1, "outer_planes_before_relaxing": "Cr, CrC at 0.4 Å, CrC at 1.8 Å, Cr at 2.2 Å", "on_the_relaxed_bare_face": "each element's outermost atom lies at a depth of 0.0 Å for Cr and 0.4 Å for C", "note": "The lattice lengths are the unstrained crystal's, and the bare levels the strained film's.", "bare_work_function_eV": 4.84}, "fit": "6 cells of Cr₃C₂(001) on 11 of Ti₂AlC(0001), with [010] along [5-4-10], in 88.7 Å² and 208 atoms; the film is strained by +2.4% and −4.7% in the plane and +1.2% along its normal", "values": {"work_of_separation_J_per_m2": 4.93, "shortest_distance_across_A": 2.17, "contact_potential_eV": 0.02}, "standard_errors": {}, "definitions": {"work_of_separation_J_per_m2": "The energy to part the interface into two relaxed slabs, with the film still strained.", "shortest_distance_across_A": "The shortest distance between an atom of the substrate and one of the film.", "contact_potential_eV": "The film's work function less the substrate's, on the bare faces that join."}, "search": ["the learned potential PET-MAD, with D3's dispersion, relaxed 64 placings of 4 pairs of endings, and has a work of separation of 5.35 J/m² for this one", "Ti₂AlC ends, before relaxing and in one cell of its face, in Ti, C at 1.1 Å, Ti at 2.3 Å", "Cr₃C₂ ends, before relaxing and in one cell of its face, in Cr, CrC at 0.4 Å, CrC at 1.8 Å, Cr at 2.2 Å"], "other_endings": ["in the same DFT with Cr₃C₂ ending in CrC, CrC at 0.9 Å, Cr at 2.3 Å, CrC at 2.7 Å, which ranks 0.52 J/m² behind: contact potential −0.51 eV and work of separation 4.40 J/m², with a bare work function of 4.31 eV for Cr₃C₂ and C–Ti nearest across (its joined cell's furthest atom, of C, moved 0.48 Å)", "in the same DFT with Ti₂AlC ending in Al, Ti at 2.3 Å, which ranks 1.33 J/m² behind: contact potential +0.54 eV and work of separation 3.62 J/m², with a bare work function of 4.30 eV for Ti₂AlC and C–Al nearest across (its joined cell's furthest atom, of Al, moved 1.10 Å)"], "bonding": "shortest distance across 2.17 Å (C–Ti, the film's atom first); contacts within 1.17 times their covalent radii and 0.7 Å of both atoms' shortest: C–Ti 10.1 per nm² at 2.17–2.61 Å, Cr–Ti 25.9 per nm² at 2.42–3.07 Å", "structure": {"cell_A": [[-1.526, 7.929, 0.0], [-10.682, -2.643, 0.0], [0.0, 0.0, 38.4]], "symbols": "Al Ti C Ti Al Ti C Ti Al Ti C Ti Al Ti C Ti Al Ti C Ti Al Ti C Ti Al Ti C Ti Al Ti C Ti Al Ti C Ti Al Ti C Ti Al Ti C Ti Al Ti C Ti Al Ti C Ti Al Ti C Ti Al Ti C Ti Al Ti C Ti Al Ti C Ti Al Ti C Ti Al Ti C Ti Al Ti C Ti Al Ti C Ti Al Ti C Ti C Cr Cr C Cr Cr C C Cr Cr C Cr Cr C Cr Cr C C Cr Cr C Cr Cr C Cr Cr C C Cr Cr C Cr Cr C Cr Cr C C Cr Cr C Cr Cr C Cr Cr C C Cr Cr C Cr Cr C Cr Cr C C Cr Cr C Cr Cr C Cr Cr C C Cr Cr C Cr Cr C Cr Cr C C Cr Cr C Cr Cr C Cr Cr C C Cr Cr C Cr Cr C Cr Cr C C Cr Cr C Cr Cr C Cr Cr C C Cr Cr C Cr Cr C Cr Cr C C Cr Cr", "substrate_atoms": 88, "positions_from_the_learned_potential_A": [[-9.15, 1.76, 7.54], [-7.63, 0.88, 9.78], [-9.15, -0.0, 10.94], [-9.15, 1.76, 12.09], [-7.63, 0.88, 14.33], [-9.15, 1.74, 16.6], [-9.17, -0.05, 17.74], [-7.72, 0.83, 18.96], [-10.68, 4.4, 7.54], [-9.15, 3.52, 9.78], [-10.68, 2.64, 10.94], [-10.68, 4.4, 12.09], [-9.16, 3.52, 14.33], [-10.65, 4.4, 16.59], [-10.67, 2.62, 17.7], [-9.17, 3.49, 18.99], [-6.1, 1.76, 7.54], [-4.58, 0.88, 9.78], [-6.1, -0.0, 10.94], [-6.1, 1.76, 12.09], [-4.58, 0.88, 14.33], [-6.14, 1.75, 16.59], [-6.13, -0.0, 17.73], [-4.58, 0.97, 18.83], [-7.62, 4.4, 7.54], [-6.1, 3.52, 9.78], [-7.63, 2.64, 10.94], [-7.63, 4.4, 12.09], [-6.1, 3.52, 14.33], [-7.61, 4.39, 16.62], [-7.65, 2.61, 17.77], [-6.1, 3.52, 18.9], [-7.62, -0.88, 7.54], [-7.63, 6.17, 9.78], [-9.15, 5.29, 10.94], [-7.63, -0.88, 12.09], [-7.63, 6.17, 14.33], [-7.63, -0.91, 16.62], [-9.12, 5.25, 17.79], [-7.52, 6.16, 18.89], [-3.05, 1.76, 7.54], [-1.52, 0.88, 9.78], [-3.05, -0.0, 10.94], [-3.05, 1.76, 12.09], [-1.53, 0.88, 14.33], [-3.07, 1.77, 16.55], [-3.06, 0.02, 17.7], [-1.59, 0.96, 18.88], [-4.57, 4.4, 7.54], [-3.05, 3.52, 9.78], [-4.58, 2.64, 10.94], [-4.58, 4.4, 12.09], [-3.05, 3.52, 14.33], [-4.56, 4.43, 16.61], [-4.58, 2.68, 17.67], [-3.07, 3.52, 18.98], [-4.57, -0.88, 7.54], [-4.58, 6.17, 9.78], [-6.1, 5.29, 10.94], [-4.58, -0.88, 12.09], [-4.58, 6.17, 14.33], [-4.58, -0.88, 16.6], [-6.05, 5.3, 17.74], [-4.47, 6.24, 19.0], [-10.68, -0.88, 7.54], [-9.15, -1.76, 9.78], [-12.21, 5.29, 10.94], [-10.68, -0.88, 12.09], [-9.16, -1.76, 14.33], [-10.67, -0.9, 16.58], [-10.67, -2.64, 17.7], [-9.15, -1.86, 18.95], [-1.52, 4.4, 7.54], [-10.68, 0.88, 9.78], [-1.52, 2.64, 10.94], [-1.52, 4.4, 12.09], [-10.68, 0.88, 14.33], [-1.53, 4.41, 16.57], [-1.56, 2.65, 17.66], [-10.75, 0.82, 18.85], [-3.05, 7.05, 7.54], [-1.52, 6.17, 9.78], [-3.05, 5.29, 10.94], [-3.05, 7.05, 12.09], [-1.53, 6.17, 14.33], [-3.05, 7.06, 16.59], [-3.04, 5.3, 17.73], [-1.48, 6.18, 18.85], [-2.58, 6.33, 30.86], [-3.66, 4.7, 30.69], [-1.1, 5.29, 30.3], [-5.23, 5.69, 30.12], [-2.92, 6.26, 28.75], [-4.69, 4.44, 28.54], [-1.29, 5.25, 28.32], [-4.4, 5.89, 27.14], [-11.71, 4.05, 26.94], [-2.81, 4.86, 26.55], [-11.34, 2.78, 25.39], [-4.68, 5.84, 25.13], [-2.1, 6.47, 24.55], [-3.35, 4.76, 24.29], [-10.82, 2.9, 23.21], [-3.68, 5.97, 22.66], [-1.73, 6.55, 22.52], [-3.8, 4.54, 21.01], [-1.94, 5.06, 21.16], [-5.58, 5.38, 21.13], [-7.92, 5.01, 30.86], [-9.0, 3.38, 30.69], [-6.44, 3.96, 30.3], [-10.57, 4.36, 30.12], [-8.26, 4.94, 28.75], [-10.03, 3.12, 28.54], [-6.63, 3.92, 28.32], [-9.74, 4.57, 27.14], [-6.37, 5.37, 26.94], [-8.15, 3.54, 26.55], [-5.99, 4.08, 25.4], [-10.05, 4.5, 25.12], [-7.46, 5.1, 24.59], [-8.7, 3.42, 24.22], [-5.49, 4.17, 23.26], [-9.05, 4.72, 22.69], [-7.09, 5.2, 22.6], [-9.18, 3.34, 21.2], [-7.28, 3.74, 21.2], [-10.91, 4.31, 21.08], [-1.56, 1.04, 30.86], [-2.64, -0.58, 30.69], [-0.08, -0.0, 30.3], [-4.22, 0.4, 30.12], [-1.9, 0.98, 28.75], [-3.67, -0.85, 28.54], [-0.27, -0.04, 28.32], [-3.38, 0.61, 27.14], [-10.69, -1.24, 26.94], [-1.8, -0.42, 26.55], [-10.34, -2.52, 25.39], [-3.65, 0.52, 25.12], [-1.11, 1.14, 24.53], [-2.36, -0.53, 24.1], [-9.82, -2.36, 23.15], [-2.77, 0.79, 22.54], [-0.76, 1.27, 22.49], [-4.4, 7.08, 21.21], [-0.98, -0.23, 21.13], [-4.58, 0.05, 21.08], [-6.9, -0.28, 30.86], [-7.98, -1.9, 30.69], [-5.42, -1.32, 30.3], [-9.56, -0.92, 30.12], [-7.25, -0.34, 28.75], [-9.01, -2.17, 28.54], [-5.61, -1.36, 28.32], [-8.72, -0.71, 27.14], [-5.35, 0.09, 26.94], [-7.14, -1.74, 26.55], [-4.97, -1.21, 25.4], [-9.03, -0.79, 25.12], [-6.45, -0.19, 24.6], [-7.69, -1.86, 24.22], [-6.0, 6.81, 23.22], [-8.03, -0.52, 22.67], [-6.05, -0.07, 22.61], [-8.35, -1.96, 21.29], [-6.37, -1.54, 21.3], [-9.96, -0.81, 21.08], [-2.07, 3.69, 30.86], [-3.15, 2.06, 30.69], [-0.59, 2.64, 30.3], [-4.72, 3.04, 30.12], [-2.41, 3.62, 28.75], [-4.18, 1.79, 28.54], [-0.78, 2.6, 28.32], [-3.89, 3.25, 27.14], [-11.2, 1.41, 26.94], [-2.3, 2.22, 26.55], [-10.84, 0.11, 25.39], [-4.17, 3.17, 25.15], [-1.56, 3.81, 24.58], [-2.87, 2.09, 24.19], [-10.35, 0.24, 23.21], [-3.2, 3.47, 22.79], [-1.2, 3.93, 22.56], [-3.19, 1.68, 20.31], [-1.6, 2.5, 21.16], [-4.65, 2.72, 21.16], [-7.41, 2.36, 30.86], [-8.49, 0.74, 30.69], [-5.93, 1.32, 30.3], [-10.07, 1.72, 30.12], [-7.75, 2.3, 28.75], [-9.52, 0.47, 28.54], [-6.12, 1.28, 28.32], [-9.23, 1.93, 27.14], [-5.86, 2.73, 26.94], [-7.64, 0.9, 26.55], [-5.48, 1.43, 25.41], [-9.53, 1.85, 25.12], [-6.94, 2.46, 24.59], [-8.2, 0.78, 24.22], [-4.97, 1.54, 23.28], [-8.51, 2.07, 22.68], [-6.49, 2.6, 22.57], [-8.6, 0.71, 21.14], [-6.69, 1.17, 21.25], [-10.35, 1.73, 21.1]], "relaxed_positions_A": [[-9.15, 1.76, 7.54], [-7.63, 0.88, 9.78], [-9.15, -0.0, 10.94], [-9.15, 1.76, 12.09], [-7.63, 0.88, 14.33], [-9.15, 1.74, 16.63], [-9.17, -0.05, 17.75], [-7.72, 0.82, 19.0], [-10.68, 4.4, 7.54], [-9.15, 3.52, 9.78], [-10.68, 2.64, 10.94], [-10.68, 4.4, 12.09], [-9.16, 3.52, 14.33], [-10.65, 4.39, 16.61], [-10.67, 2.62, 17.73], [-9.16, 3.51, 19.01], [-6.1, 1.76, 7.54], [-4.58, 0.88, 9.78], [-6.1, -0.0, 10.94], [-6.1, 1.76, 12.09], [-4.58, 0.88, 14.33], [-6.14, 1.75, 16.62], [-6.13, -0.01, 17.73], [-4.59, 0.95, 18.86], [-7.62, 4.4, 7.54], [-6.1, 3.52, 9.78], [-7.63, 2.64, 10.94], [-7.63, 4.4, 12.09], [-6.1, 3.52, 14.33], [-7.63, 4.38, 16.64], [-7.66, 2.61, 17.79], [-6.13, 3.52, 18.93], [-7.62, -0.88, 7.54], [-7.63, 6.17, 9.78], [-9.15, 5.29, 10.94], [-7.63, -0.88, 12.09], [-7.63, 6.17, 14.33], [-7.63, -0.91, 16.64], [-9.13, 5.25, 17.8], [-7.52, 6.16, 18.92], [-3.05, 1.76, 7.54], [-1.52, 0.88, 9.78], [-3.05, -0.0, 10.94], [-3.05, 1.76, 12.09], [-1.53, 0.88, 14.33], [-3.07, 1.77, 16.58], [-3.06, 0.01, 17.73], [-1.6, 0.93, 18.91], [-4.57, 4.4, 7.54], [-3.05, 3.52, 9.78], [-4.58, 2.64, 10.94], [-4.58, 4.4, 12.09], [-3.05, 3.52, 14.33], [-4.56, 4.42, 16.63], [-4.6, 2.67, 17.71], [-3.06, 3.5, 19.0], [-4.57, -0.88, 7.54], [-4.58, 6.17, 9.78], [-6.1, 5.29, 10.94], [-4.58, -0.88, 12.09], [-4.58, 6.17, 14.33], [-4.57, -0.89, 16.62], [-6.05, 5.29, 17.76], [-4.46, 6.23, 19.03], [-10.68, -0.88, 7.54], [-9.15, -1.76, 9.78], [-12.21, 5.29, 10.94], [-10.68, -0.88, 12.09], [-9.16, -1.76, 14.33], [-10.69, -0.9, 16.6], [-10.68, -2.64, 17.71], [-9.17, -1.86, 18.97], [-1.52, 4.4, 7.54], [-10.68, 0.88, 9.78], [-1.52, 2.64, 10.94], [-1.52, 4.4, 12.09], [-10.68, 0.88, 14.33], [-1.54, 4.4, 16.6], [-1.55, 2.64, 17.7], [-10.73, 0.82, 18.88], [-3.05, 7.05, 7.54], [-1.52, 6.17, 9.78], [-3.05, 5.29, 10.94], [-3.05, 7.05, 12.09], [-1.53, 6.17, 14.33], [-3.06, 7.06, 16.61], [-3.03, 5.29, 17.75], [-1.47, 6.18, 18.89], [-2.69, 6.35, 30.9], [-3.77, 4.73, 30.73], [-1.21, 5.31, 30.35], [-5.35, 5.71, 30.16], [-3.04, 6.29, 28.79], [-4.8, 4.46, 28.58], [-1.4, 5.27, 28.36], [-4.51, 5.92, 27.19], [-11.82, 4.07, 26.98], [-2.93, 4.89, 26.59], [-11.41, 2.8, 25.44], [-4.76, 5.85, 25.16], [-2.14, 6.51, 24.58], [-3.4, 4.79, 24.31], [-10.89, 2.91, 23.24], [-3.74, 6.02, 22.7], [-1.78, 6.58, 22.56], [-3.84, 4.58, 20.97], [-1.98, 5.11, 21.16], [-5.6, 5.4, 21.19], [-8.03, 5.03, 30.9], [-9.11, 3.4, 30.73], [-6.55, 3.99, 30.35], [-10.69, 4.39, 30.16], [-8.38, 4.96, 28.79], [-10.14, 3.14, 28.58], [-6.74, 3.95, 28.36], [-9.85, 4.59, 27.19], [-6.48, 5.39, 26.98], [-8.27, 3.56, 26.59], [-6.04, 4.11, 25.45], [-10.14, 4.51, 25.15], [-7.46, 5.16, 24.64], [-8.74, 3.45, 24.31], [-5.57, 4.19, 23.27], [-9.09, 4.74, 22.79], [-7.16, 5.24, 22.62], [-9.19, 3.36, 21.26], [-7.31, 3.79, 21.22], [-10.93, 4.32, 21.14], [-1.67, 1.06, 30.9], [-2.76, -0.56, 30.73], [-0.19, 0.02, 30.35], [-4.33, 0.42, 30.16], [-2.02, 1.0, 28.79], [-3.78, -0.83, 28.58], [-0.38, -0.02, 28.36], [-3.49, 0.63, 27.19], [-10.8, -1.21, 26.98], [-1.91, -0.4, 26.59], [-10.42, -2.49, 25.43], [-3.73, 0.53, 25.14], [-1.16, 1.19, 24.55], [-2.43, -0.51, 24.13], [-9.87, -2.34, 23.16], [-2.81, 0.87, 22.53], [-0.79, 1.27, 22.5], [-4.36, 7.15, 21.15], [-0.98, -0.21, 21.13], [-4.62, 0.01, 21.12], [-7.01, -0.26, 30.9], [-8.1, -1.88, 30.73], [-5.53, -1.3, 30.35], [-9.67, -0.9, 30.16], [-7.36, -0.32, 28.79], [-9.12, -2.15, 28.58], [-5.73, -1.34, 28.36], [-8.83, -0.69, 27.19], [-5.46, 0.11, 26.98], [-7.25, -1.72, 26.59], [-5.02, -1.17, 25.45], [-9.12, -0.78, 25.15], [-6.45, -0.13, 24.64], [-7.72, -1.82, 24.32], [-6.06, 6.83, 23.24], [-8.07, -0.47, 22.76], [-6.1, -0.03, 22.64], [-8.45, -1.96, 21.46], [-6.47, -1.51, 21.28], [-9.98, -0.76, 21.11], [-2.18, 3.71, 30.9], [-3.26, 2.08, 30.73], [-0.7, 2.66, 30.35], [-4.84, 3.06, 30.16], [-2.53, 3.64, 28.79], [-4.29, 1.82, 28.58], [-0.89, 2.62, 28.36], [-4.0, 3.27, 27.19], [-11.31, 1.43, 26.98], [-2.42, 2.24, 26.59], [-10.92, 0.13, 25.44], [-4.25, 3.18, 25.18], [-1.62, 3.85, 24.61], [-2.96, 2.12, 24.16], [-10.43, 0.27, 23.23], [-3.26, 3.54, 22.79], [-1.26, 3.95, 22.57], [-3.22, 1.68, 20.37], [-1.58, 2.53, 21.19], [-4.68, 2.69, 21.21], [-7.52, 2.39, 30.9], [-8.6, 0.76, 30.73], [-6.04, 1.34, 30.35], [-10.18, 1.74, 30.16], [-7.87, 2.32, 28.79], [-9.63, 0.49, 28.58], [-6.23, 1.3, 28.36], [-9.34, 1.95, 27.19], [-5.97, 2.75, 26.98], [-7.76, 0.92, 26.59], [-5.53, 1.46, 25.46], [-9.62, 1.86, 25.16], [-6.96, 2.51, 24.65], [-8.22, 0.82, 24.31], [-5.03, 1.57, 23.31], [-8.56, 2.11, 22.75], [-6.59, 2.62, 22.63], [-8.62, 0.74, 21.18], [-6.71, 1.22, 21.26], [-10.38, 1.79, 21.14]], "largest_force_eV_per_A": 0.045}, "run_times": ["structure search with the learned potential PET-MAD and D3 (208 atoms): 408 s on 16 vCPUs (AMD EPYC).", "r²SCAN+rVV10 relaxation of a slab in our DFT code, 7 runs (88 to 208 atoms): 86 to 852 s each on 16 vCPUs (AMD EPYC).", "r²SCAN+rVV10 single point of a slab in our DFT code, 6 runs (88 to 208 atoms): 73 to 583 s each on 16 vCPUs (AMD EPYC, Intel Xeon).", "r²SCAN+rVV10 single point of a slab in our DFT code (208 atoms): 4,314 s on 16 vCPUs (AMD EPYC)."]}